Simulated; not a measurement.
{"formula": "Sr5SeS4", "space_group": "C2/m", "property": "point defect", "of": {"defect": "Li on Sr's site", "site": ["Sr", "4i", 0.3969, 0, 0.6034]}, "method": {"name": "r²SCAN+rVV10 supercell at one k-point, searched from several starting structures in PBEsol, corrected for its size, and set against HSE06's band edges", "program": "VASP 6.6.1, with our DFT code for the band edges and the permittivity, and pydefect 0.10.1 for the correction", "known_error": "Twenty-four acceptors' levels were 0.26 eV from measured ones on average, and mostly too deep, and localised holes were up to 0.8 eV too deep; formation energies were 0.5 eV off for Schottky and Frenkel pairs, nearly all in halides, and a like calculation of neutral oxygen vacancies was 0.8 eV off."}, "notes": ["The remaining notes are on the crystal's structure and ground state.", "The gap in r²SCAN+rVV10 is typically 20 to 30% too narrow, by our tests."], "caution": "Some of these results are doubtful; see the notes after them.", "structure": {"cell": {"a": 14.216, "b": 4.285, "c": 10.502, "beta": 119.5}, "sites": [["Sr", "2a", 0, 0, 0], ["Sr", "4i", 0.2019, 0, 0.8045], ["Sr", "4i", 0.3969, 0, 0.6034], ["Se", "2c", 0, 0, 0.5], ["S", "4i", 0.2007, 0, 0.2981], ["S", "4i", 0.4008, 0, 0.0996]], "relaxed_in": "r²SCAN+rVV10", "starting_structure": "a calculated one from the Alexandria database"}, "values": {"host_band_gap_eV": 3.29, "stable_charges": null, "transition_levels": [{"charges": "+2/+1", "above_valence_band_eV": null, "below_conduction_band_eV": null}, {"charges": "+1/0", "above_valence_band_eV": null, "below_conduction_band_eV": null}, {"charges": "0/-1", "above_valence_band_eV": 0.67, "below_conduction_band_eV": 2.62, "kind": "hole localised at the defect"}], "formation_energy_with_fermi_level_at_valence_band_top_eV": {"+2": 1.5, "+1": null, "0": 1.5, "-1": 2.17}, "formation_energy_with_fermi_level_in_mid_gap_eV": 0.53, "growth_for_these_energies": {"favours_the_defect": "most", "chemical_potentials_from_elements_at_0_K_eV": {"Li": -2.17, "Sr": -4.78}, "in_equilibrium_with": ["elemental Se", "solid SrS from the Materials Project", "solid SrSe from the Materials Project", "solid Li₂S from the Materials Project"]}, "unpaired_electrons": {"+2": 1, "+1": 0, "0": 1, "-1": 0}, "capture_of_a_carrier": {"charge_before": 0, "captures": "electron", "zero_phonon_line_eV": 2.62, "relaxation_energy_eV": 0.53, "mean_phonon_energy_meV": 21, "huang_rhys_factor": 25.1, "classical_barrier_to_nonradiative_capture_eV": 2.05, "emission_peak_if_radiative_eV": 2.09, "emission_width_at_300_K_eV": 0.4}}, "ground_state": {"method": "r²SCAN+rVV10", "program": "our DFT code", "energy_above_hull_meV_per_atom": 5, "magnetic_order": "none"}, "notes_on_the_results": {"notes": ["Charges from +3 to −1 were calculated, in a supercell of 50 atoms whose images lie 10.5 Å apart. There, at one mean-value k-point, away from Γ, VASP relaxed 18 defect structures with PBEsol, and then, with r²SCAN+rVV10, the best at each charge that the defect held. A relaxation stops, often at its first step in the second functional, once it is predicted to gain under 4 meV more in the first or 8 meV in the second, and that gain is counted. One that runs out of steps may have up to 50 meV left. The size correction (after Kumagai and Oba) uses a static permittivity of 10.3. Of three sites it is on the one that is lowest at a charge of −1, by 0.02 and 0.04 eV in PBEsol. Its other charges were started only there, and on another site its levels may differ.", "Aligned by the mean electrostatic potential, HSE06's valence-band top lies 0.37 eV below r²SCAN+rVV10's, and its conduction-band bottom 0.21 eV above r²SCAN+rVV10's, whose gap is 2.71 eV with the supercell's settings. Unless it is said below, a deep level stays put while those edges move, so its depth changes by that edge's shift.", "The charges' crossing (+2/−1) lies 0.22 eV above the valence-band top. At the level (0/−1) the hole is localised on a pair of Se that were 4.18 Å apart. Its energy is taken from the orbital that it empties, in the distorted cell with that orbital filled, since r²SCAN would spread it out, and moves with the valence-band top from r²SCAN to HSE06.", "At a charge of −1, it has 1 S at 2.67 Å and 2 Se at 2.71 Å, where Sr had 4 S at 3.00 to 3.04 Å and 2 Se at 3.08 Å (of which 3 S are now 3.46 to 3.55 Å away), and lies 0.6 Å off the site. At a charge of +2, with one unpaired electron and 80% of the atoms' spin on two S, it has 2 S at 2.45 to 2.52 Å and 2 Se at 2.57 to 2.60 Å, where Sr had 4 S at 3.00 to 3.04 Å and 2 Se at 3.08 Å (of which 2 S are now 3.58 to 3.84 Å away), and lies 1.0 Å off the site, and one S atom has moved 2.5 Å towards the defect's site, and two S have formed a bond of 2.07 Å. At a charge of 0 the defect has the localised hole. It is shared by two Se, which close from 4.18 to 3.88 Å and hold 48% and 32% of its orbital.", "At a charge of +1 it or the atoms near it can rearrange, but the best such structure that was found misses being stable by 0.29 eV where it comes nearest: it has 4 S at 2.59 to 3.21 Å and 2 Se at 2.66 Å, where Sr had 4 S at 3.00 to 3.04 Å and 2 Se at 3.08 Å, and lies 0.6 Å off the site, and 2 S atoms have moved 1.1 Å towards the defect's site, and two S have formed a bond of 2.14 Å.", "These energies put the crystal 5 meV per atom above its competing phases of other formulas, which is within the functional's error, so it is taken as level with them, which narrows the chemical potentials' range or fixes them.", "At a charge of 0 the defect can capture an electron from the conduction-band bottom, which frees 2.62 eV. The atoms then move, by 4.3 amu^½ Å in mass-weighted distance, and give 0.53 eV to phonons, so the emission peaks at 2.09 eV. Of that relaxation, 0.22 eV is the correction for the cell's size, mostly for the ions' polarisation beyond it. The motion and its forces are only those within the cell. By the forces that set off that motion, the phonons' mean energy is 21 meV, and so the Huang–Rhys factor is 25. That makes the band 0.25 eV wide at half its height in the cold, and 0.40 eV at 300 K. The two states' parabolas cross 2.0 eV up, which is the classical barrier to capture without light. Any error in HSE06's gap passes into these energies. Stiff modes rule the phonons' mean energy, so the Huang–Rhys factor is a lower bound. In our tests in GaN, this method's emission peaks were 0.15 to 0.9 eV too low.", "The closed shell at a charge of +1 came out unstable beside a stable open one, from whose structure it wasn't started. So a lower form or spin of it may have been missed, and its energy and levels aren't settled.", "These numbers aren't settled, and are only for information. The charges that came out stable are +2, 0 and −1. With the Fermi level at the valence-band top, the formation energy came out at 1.79 eV at a charge of +1. Counted from the valence-band top, the runs put the level (+2/0) at 0.00 eV.", "With the Fermi level less than 1.12 eV below the conduction-band bottom its energy is below zero, so it would form until it had pushed the Fermi level back.", "Only the nearest neighbours are listed, so longer bonds may be left out. HSE06 often makes so wide a gap too narrow, by a few tenths of an eV or, in the widest, by over 2 eV, so levels may lie further from one edge or both than is given, and one just inside the true gap may be missed. The edges' error also passes into the formation energies of charged states, and of those with a shallow or localised carrier."]}, "run_times": {"this_property": ["Our DFT code, r²SCAN single point, 2 runs (10 atoms): 6 s (36 k-points) and 16 s (144 k-points) on 4 vCPUs (AMD EPYC).", "Our DFT code, r²SCAN single point with band energies (10 atoms, 36 k-points, bands at 86 k-points): 8 s on 16 vCPUs (AMD EPYC).", "Our DFT code, r²SCAN single point with band energies (10 atoms, 36 k-points, bands at 33 k-points): 13 s on 4 vCPUs (AMD EPYC).", "Our DFT code, HSE06 single point with band energies (10 atoms, 36 k-points, bands at 1 k-point): 43 s on 16 vCPUs (Intel Xeon).", "Our DFT code, r²SCAN single point with band energies (10 atoms, 81 k-points, bands at 4 k-points): 12 s on 4 vCPUs (Intel Xeon).", "Our DFT code, r²SCAN DFPT Γ-point phonons, permittivity and Born charges with their ground state (10 atoms, 36 k-points, further k-points of its own for the field's response): 22 s on 16 vCPUs (Intel Xeon).", "pydefect, finite-size charge corrections, 31 runs: 2 to 5 s each on 4 vCPUs (AMD EPYC), summing to 96 s.", "Its runs, timed or not, include those on the perfect crystal, and any on an element, but not those behind its hull of competing phases."]}}